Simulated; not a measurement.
{"formula": "RbPbPaS4", "space_group": "Imma", "property": "Bader charges", "method": {"name": "r²SCAN+rVV10, with Bader's analysis of the density", "program": "our DFT code", "known_error": "In our tests on over 100 crystals, our DFT code's and VASP's mean charges of an element differed by 0.01 e in the median, and by about 0.3 e at most, in perchlorates, where our DFT code's match a calculation with all the electrons."}, "notes": ["A Bader charge is not an oxidation state: in a salt it's usually smaller, and in an alloy it also counts how the atoms share the space.", "Our own script averages the atoms' charges, and gives any maximum of the density on a bond between two like atoms of a non-metal or metalloid to those atoms.", "The values leave out spin–orbit coupling.", "The remaining notes are on the crystal's structure and ground state.", "Few compounds of Pa have been made, so a missing competing phase is likelier than usual.", "Without spin–orbit coupling, the gap in r²SCAN+rVV10 of a compound of Pb, Bi or Po can be far wider than the real one, as it is in PbTe and Bi₂Te₃.", "With spin–orbit coupling a gap in r²SCAN+rVV10 is usually too narrow, so it needn't be nearer the real one than the gap without."], "caution": "The crystal's structure or ground state is in some doubt; see the notes after the results.", "structure": {"cell": {"a": 8.338, "b": 9.719, "c": 10.429}, "sites": [["Rb", "4e", 0, 0.25, 0.6944], ["Pb", "4a", 0, 0, 0], ["Pa", "4c", 0.25, 0.25, 0.25], ["S", "8h", 0, 0.0749, 0.2712], ["S", "8i", 0.2127, 0.25, 0.0049]], "relaxed_in": "r²SCAN+rVV10", "starting_structure": "a calculated one from the Alexandria database"}, "values": {"mean_charges_e": {"Rb": 0.82, "Pb": 1.06, "Pa": 2.33, "S": -1.06}, "mean_basin_volumes_Å3": {"Rb": 28.6, "Pb": 26.4, "Pa": 19.1, "S": 34.0}}, "ground_state": {"method": "r²SCAN+rVV10", "program": "our DFT code", "energy_above_hull_meV_per_atom": 68, "magnetic_order": "none"}, "notes_on_the_results": {"notes": ["The remaining notes are on the crystal's structure and ground state.", "The crystal's relaxation moved far from the starting structure."]}, "run_times": {"this_property": ["Our DFT code, r²SCAN+rVV10 single point with Bader charges (14 atoms, 96 k-points): 68 s on 4 vCPUs (Intel Xeon)."]}}